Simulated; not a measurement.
{"formula": "Hf4AgAuN2", "space_group": "Amm2", "property": "plasma frequency and Fermi velocity", "method": {"name": "r²SCAN", "program": "The DFT code and BoltzTraP2 26.3.1", "known_error": "In our tests on 28 metals, its plasma frequencies missed the measured ones by 13% in the median and were mostly too high, most of all in the magnets Fe and FeSn, at 1.7 and 2.6 times the measured."}, "notes": ["BoltzTraP2 interpolated the bands from 1943 irreducible k-points. The sums over the Fermi surface are at 300 K, without spin–orbit coupling. The plasma frequency is Drude's, unscreened. All electrons are taken to have one mean free path λ, which isn't calculated. Correlations that make electrons heavier are left out."], "values": {"plasma_frequency_eV": 3.24, "rms_fermi_velocity_1e5_m_per_s": 4.81, "resistivity_times_mean_free_path_1e-16_ohm_m2": 24.0, "lowest_plasma_frequency_eV": 2.51, "highest_plasma_frequency_eV": 3.83, "resistivity_times_mean_free_path_along_best_axis_1e-16_ohm_m2": 18.3, "resistivity_times_mean_free_path_along_worst_axis_1e-16_ohm_m2": 42.7}, "structure": {"cell": {"a": 4.518, "b": 3.211, "c": 17.135}, "sites": [["Hf", "2a", 0, 0, 0], ["Hf", "2a", 0, 0, 0.1794], ["Hf", "2b", 0.5, 0, 0.3972], ["Hf", "2b", 0.5, 0, 0.5775], ["Ag", "2a", 0, 0, 0.8337], ["Au", "2b", 0.5, 0, 0.7434], ["N", "2a", 0, 0, 0.59], ["N", "2b", 0.5, 0, 0.9864]], "relaxed_in": "r²SCAN", "starting_structure": "a calculated one from the Open Quantum Materials Database"}, "ground_state": {"method": "r²SCAN", "program": "dft", "energy_above_hull_meV_per_atom": 36, "magnetic_order": "none"}, "notes_on_the_results": {"notes": ["The plasma frequency is 3.83 eV along b, 3.24 along a and 2.51 along c, with a root mean square of 3.24. On their own k-mesh, these sums have 0.27 states per eV and atom at the Fermi level.", "The resistivity times λ is 18.3 × 10⁻¹⁶ Ω m² along b, 21.2 along a and 42.7 along c, with a harmonic mean of 24.0."]}, "run_times": {"this_property": ["r²SCAN single point with band energies (8 atoms, 384 k-points, bands at 108 k-points): 39 s on 4 vCPUs (AMD EPYC).", "r²SCAN single point with band energies, 6 runs (8 atoms, 384 k-points): from 17 s (bands at 292 k-points) to 52 s (bands at 1,943 k-points) on 16 vCPUs (AMD EPYC), summing to 3.0 min.", "BoltzTraP2, band interpolation and Boltzmann transport, 4 runs (8 atoms, 4 bands): from 4 s (108 irreducible k-points) to 20 s (1,943 irreducible k-points) on 4 vCPUs (Intel Xeon), summing to 35 s.", "Together these used 52 vCPU-minutes."]}}